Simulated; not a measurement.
{"formula": "Nb2Co3Si", "space_group": "P6_3/mmc", "property": "magnetic moments under pressure", "method": {"name": "r²SCAN, from cells of slightly less and more volume with the shape and atoms relaxed, at 0 K", "program": "dft", "known_error": "In our tests of r²SCAN on three strongly magnetic metals, the net moment's fall with pressure was within 12% of the measured one in two of them, but three times too small in YFe₂, and in 29 crystals whose d ln m/d ln V was 1 or more, another meta-GGA found no magnetic order in half, and typically differed by a factor of two in the rest."}, "notes": ["The remaining notes are on the crystal's structure and ground state.", "r²SCAN puts the magnetic metals Cr, Fe and Co too low in energy beside many of their compounds, so one that has been made can seem unstable, most of all where that element is among its competing phases."], "caution": "The crystal's structure or ground state is in some doubt; see the notes after the results.", "structure": {"cell": {"a": 4.823, "c": 7.507}, "sites": [["Nb", "4f", "1/3", "2/3", 0.0602], ["Co", "6h", 0.8305, 0.661, 0.25], ["Si", "2a", 0, 0, 0]], "relaxed_in": "r²SCAN", "starting_structure": "a calculated one from the Materials Project"}, "values": {"log_moment_slope_with_log_volume": 30.7, "hydrostatic_bulk_modulus_GPa": 211}, "ground_state": {"method": "r²SCAN", "program": "dft", "energy_above_hull_meV_per_atom": 32, "magnetic_order": "antiferromagnetic", "kind_of_order_is_decided_in_this_method": false}, "notes_on_the_results": {"notes": ["With 2% less and more volume (steps of 0.02 in ln V), and the shape and atoms relaxed, in the same magnetic order, the pressure changes by +4.54 and −3.90 GPa, which is a bulk modulus of 211 GPa. Each 1% of volume changes a by 0.31% and c by 0.37%.", "The integral of the spin density's size, which is 0.24 μB per atom, changes by −66.26% when squeezed and by +56.39% when stretched, so d ln m/d ln V is 30.66.", "The remaining notes are on the crystal's structure and ground state.", "The magnetic order is undecided, since the lowest states are too close to rank with confidence. DFT often gives a metal weak moments that the real one lacks, so this one's may not be real."]}, "run_times": {"this_property": ["r²SCAN relaxation in a fixed cell, 7 runs (24 atoms, 300 k-points, spin-polarised): from 48 s (2 steps) to 90 s (3 steps) on 16 vCPUs (AMD EPYC), summing to 8.9 min."]}}